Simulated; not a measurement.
{"title": "Ligand's decomposition on a metal, on bare Ta(110): first OH is adsorbed alone; and in this step it breaks at its O–H bond", "sort": "ligand's decomposition on a metal", "process": "Steps of this sort occur in chemical vapour and atomic layer deposition. These molecules and this surface are one of many combinations that were calculated for comparison, and need not be a working process.", "equation": "OH* → O* + H*", "notation": "A star marks what is bound to the surface.", "surface": "bare Ta(110), carrying the product of H₂O → OH* + H", "molecules": ["H₂O, water"], "series": [{"series": "on several surfaces: first OH is adsorbed alone; and in this step it breaks at its O–H bond", "what_changes": "the surface", "here": "bare Ta(110)"}], "method": {"slab": "The slab was cut from the bulk crystal, with 4 atomic layers. The lowest 2 are held at the bulk's places. The cell has r²SCAN+rVV10's own lattice constants. For this record DFT relaxed all but the 32 held atoms of the slab's 66 (Ta₆₄HO), in a periodic cell of 11.41 by 11.41 Å at 109° (1.23 nm²) that is 22.5 Å high.", "dft": "Plane-wave PAW DFT in our DFT code, with a cutoff of 540 eV (around which the plane waves fade out), a 3×3 mesh of k-points shifted from Γ by 0.5 and 0.5 of a step, Gaussian smearing of 0.2 eV and a dipole correction. Structures were converged on r²SCAN+rVV10's own forces, to 0.03 eV/Å unless a doubt says otherwise, by our optimiser, in which a learned potential only chooses the next point. Each energy is then a single point with a search for lower electronic states, magnetic ones included. The values in rev-vdW-DF2 and RPBE are such single points on r²SCAN+rVV10's structures, and not those methods' own minima or saddles. RPBE has no dispersion term, so can put a state that dispersion binds, as it does a large adsorbed molecule, far too high.", "search": "Paths were searched with the potential PET-MAD (PET-MAD-S 1.6, learned from r²SCAN without spin), with D3(BJ) added. From 3 choices of reacting atoms it relaxed 193 poses with the bonds half made, tried to climb from 5 of them to saddles, and drove the bonds from 20 other starts, and found 25 paths, repeats included. A second learned potential made 125 further searches for saddles. The path that is given began as the second potential's proposal. 6 of the lowest paths were then tried in DFT. The record gives one that runs downhill from the gas if there is one, and otherwise the lowest, preferring those without side reactions. Each saddle has a negative curvature in DFT, and was followed down on both sides. A lower path, or another reaction altogether, may exist.", "zero_point_terms": "They are harmonic, from the vibrations of 5 atoms at and around the reacting bonds, with all the others held. Each is for r²SCAN+rVV10's own states, and needn't suit a method whose value is between others.", "warnings": "The optimiser's points go through the program's interface for dynamics, which can warn of a trajectory's energy whenever the search jumps to an unrelated structure. A real change of electronic state at a given structure shows against its single point, and is then listed as a doubt."}, "known_errors": ["This sort of step hasn't been checked against measurements. Where 17 of our saddles' energies from the gas were set against experiments, mostly for small molecules on silicon and metals, r²SCAN+rVV10 was off by 0.38 eV on average (70% of their mean size), and too low in 16. On the same structures the error was 0.30 eV (55%) in rev-vdW-DF2, 0.28 eV (51%) in RPBE.", "In 97 random steps of this kind, searched with one potential, a second search with twice the tries found a path more than 0.1 eV lower, or one with no barrier, in 16, where barriers averaged 0.9 eV. Three slower ones hadn't ended, and neither search can find a mechanism that wasn't among its routes.", "On our structures, mostly of non-metals, VASP's single points repeated 133 of r²SCAN+rVV10's barriers to 0.008 eV on average (1% of their mean size), and 159 reaction energies to 0.012 eV (1%). A finer k-mesh moved such values by under 0.01 eV on average (under 1%), and by 0.17 eV at most.", "Energies are electronic ones, extrapolated to no smearing, with no zero-point, thermal or entropy terms and no spin–orbit coupling. They hold for this slab and coverage, and the slab's size wasn't varied for this case."], "reacting_bonds": {"site_and_mechanism": "with the ligand's H brought to a Ta atom bonded to one O and ten Ta", "bonds_to_break": ["O65–H66"], "pairs_that_the_search_drew_together": ["H66–Ta50"], "bonds_free_to_break_or_stay": ["O65–Ta50", "O65–Ta51", "O65–Ta55"]}, "outcome": "One saddle was found on the path.", "values": [{"quantity": "barrier", "definition": "The energy of the saddle less that of the surface before the step.", "eV": {"r²SCAN+rVV10": 0.75, "rev-vdW-DF2": 0.69, "RPBE": 0.66}, "agreement": "The slab's 2 methods with dispersion span 0.06 eV, or 8% of r²SCAN+rVV10's value.", "zero_point_term_to_add_eV": {"r²SCAN+rVV10": -0.18}}, {"quantity": "reverse barrier", "definition": "The energy of the saddle less that of the path's end.", "eV": {"r²SCAN+rVV10": 2.41, "rev-vdW-DF2": 2.18, "RPBE": 2.17}, "agreement": "The slab's 2 methods with dispersion span 0.23 eV, or 10% of r²SCAN+rVV10's value.", "zero_point_term_to_add_eV": {"r²SCAN+rVV10": -0.07}}, {"quantity": "reaction energy", "definition": "The energy of the path's end less that of the surface before the step. It's negative where the step releases energy. The product is the minimum in which this path ends, and may not be the lowest.", "eV": {"r²SCAN+rVV10": -1.66, "rev-vdW-DF2": -1.49, "RPBE": -1.5}, "agreement": "The slab's 2 methods with dispersion agree on the sign, and span 0.17 eV, or 10% of r²SCAN+rVV10's value. RPBE, without dispersion, has the same sign as r²SCAN+rVV10.", "zero_point_term_to_add_eV": {"r²SCAN+rVV10": -0.11}}], "rate_constants": {"about": "log₁₀ of rates in s⁻¹ over one saddle at one site, by harmonic transition-state theory. Each takes its method's energies, and r²SCAN+rVV10's quantum vibrations of the atoms that the zero-point terms cover, with those under 50 cm⁻¹ raised to that. The spread is that of the methods with dispersion. It isn't the whole error, since tunnelling, other paths, anharmonic motion and the other atoms' entropy are left out. None is given where a barrier is too low for the theory, or from a molecule that the method binds by under 3kT. They haven't been checked against measurements, and aren't rates of growth or etching.", "tables": [{"of": "From the surface before the step over the saddle.", "rates": [{"celsius": 100, "log10_per_second": {"r²SCAN+rVV10": 5.1, "rev-vdW-DF2": 6.0, "RPBE": 6.3}, "spread_in_decades": 0.9}, {"celsius": 200, "log10_per_second": {"r²SCAN+rVV10": 6.8, "rev-vdW-DF2": 7.5, "RPBE": 7.8}, "spread_in_decades": 0.7}, {"celsius": 300, "log10_per_second": {"r²SCAN+rVV10": 8.0, "rev-vdW-DF2": 8.5, "RPBE": 8.7}, "spread_in_decades": 0.5}, {"celsius": 400, "log10_per_second": {"r²SCAN+rVV10": 8.7, "rev-vdW-DF2": 9.2, "RPBE": 9.4}, "spread_in_decades": 0.5}]}, {"of": "Backwards from the path's end over the saddle.", "rates": [{"celsius": 100, "log10_per_second": {"r²SCAN+rVV10": -18.4, "rev-vdW-DF2": -15.3, "RPBE": -15.1}, "spread_in_decades": 3.1}, {"celsius": 200, "log10_per_second": {"r²SCAN+rVV10": -11.6, "rev-vdW-DF2": -9.2, "RPBE": -9.0}, "spread_in_decades": 2.4}, {"celsius": 300, "log10_per_second": {"r²SCAN+rVV10": -7.1, "rev-vdW-DF2": -5.1, "RPBE": -5.0}, "spread_in_decades": 2.0}, {"celsius": 400, "log10_per_second": {"r²SCAN+rVV10": -4.0, "rev-vdW-DF2": -2.3, "RPBE": -2.2}, "spread_in_decades": 1.7}]}]}, "notes": ["A separate search over sites and conformers found no product of this equation alone that lies more than 0.05 eV below this path's."], "states": {"about": "All of these are r²SCAN+rVV10's, unless a key names another method. An atom's number is its place in the cell, and a bonded neighbour is any atom within about 1.3 times the sum of the covalent radii, which at a saddle can be a mere contact. Energies count from the surface before the step, with any arriving gas far away. An imaginary wavenumber is from DFT's curvature along a direction that the optimiser's model gave, so its size is a lower limit. Stiff vibrations are the harmonic ones above 1300 cm⁻¹, of the atoms around the reacting bonds alone. A d band's centre is taken from 10 eV below the Fermi level to 5 eV above. The dipole is the whole cell's, and is positive where its positive end is on top.", "in_order": [{"state": "the surface before the step", "is": "a minimum", "energy_eV": 0.0, "lengths_Å": {"O65–H66": 0.96, "H66–Ta50": 2.87, "O65–Ta50": 2.19, "O65–Ta51": 2.28, "O65–Ta55": 2.19}, "stiff_vibrations_per_cm": [3759], "bonded_neighbours_Å": {"Ta50": "O65 2.19, 10 Ta at 2.81 to 3.37", "Ta51": "O65 2.28, 10 Ta at 2.79 to 3.29", "Ta55": "O65 2.19, 10 Ta at 2.81 to 3.37", "O65": "H66 0.96, Ta55 2.19, Ta50 2.19, Ta51 2.28", "H66": "O65 0.96"}, "bader_charges_e": {"Ta50": 0.15, "Ta51": 0.12, "Ta55": 0.15, "O65": -1.35, "H66": 0.62}, "work_function_eV": 4.59, "d_band_centres_from_the_fermi_level_eV": {"Ta50": 0.63, "Ta51": 0.63, "Ta55": 0.63}, "dipole_e_Å": 0.31}, {"state": "the path's start", "is": "a minimum", "energy_eV": 0.0, "lengths_Å": {"O65–H66": 0.96, "H66–Ta50": 2.88, "O65–Ta50": 2.19, "O65–Ta51": 2.27, "O65–Ta55": 2.19}}, {"state": "the saddle", "is": "a saddle", "energy_eV": 0.75, "lengths_Å": {"O65–H66": 1.15, "H66–Ta50": 2.1, "O65–Ta50": 2.43, "O65–Ta51": 2.06, "O65–Ta55": 2.16}, "imaginary_wavenumber_per_cm": 1075, "stiff_vibrations_per_cm": [1333], "bonded_neighbours_Å": {"Ta50": "H66 2.10, O65 2.43, 10 Ta at 2.79 to 3.31", "Ta51": "O65 2.06, 10 Ta at 2.80 to 3.37", "Ta55": "O65 2.16, H66 2.22, 10 Ta at 2.81 to 3.31", "O65": "H66 1.15, Ta51 2.06, Ta55 2.16, Ta50 2.43", "H66": "O65 1.15, Ta50 2.10, Ta55 2.22"}, "bader_charges_e": {"Ta50": 0.1, "Ta51": 0.33, "Ta55": 0.27, "O65": -1.21, "H66": 0.2}, "work_function_eV": 4.93, "dipole_e_Å": 0.08}, {"state": "the path's end", "is": "a minimum", "energy_eV": -1.66, "lengths_Å": {"O65–H66": 2.95, "H66–Ta50": 2.02, "O65–Ta50": 2.05, "O65–Ta51": 2.06, "O65–Ta55": 2.01}, "bonded_neighbours_Å": {"Ta50": "H66 2.02, O65 2.05, 10 Ta at 2.81 to 3.33", "Ta51": "O65 2.06, 10 Ta at 2.79 to 3.47", "Ta55": "O65 2.01, 10 Ta at 2.82 to 3.33", "O65": "Ta55 2.01, Ta50 2.05, Ta51 2.06", "H66": "Ta50 2.02, Ta49 2.03, Ta54 2.06"}, "bader_charges_e": {"Ta50": 0.59, "Ta51": 0.31, "Ta55": 0.39, "O65": -1.27, "H66": -0.61}, "work_function_eV": 4.85, "dipole_e_Å": 0.12, "other_bonds_since_the_reactants": "Ta49–H66 and Ta54–H66 formed"}]}, "structures": {"about": "Positions in Å of the reacting groups and the atoms that hold them, with the vacuum along +z. The slab is periodic in its plane, so two bonded atoms may be printed a cell apart. The minima and saddles are r²SCAN+rVV10's.", "the path's start": "Ta49 3.81 5.40 12.89; Ta50 2.82 8.05 12.94; Ta51 1.83 10.81 12.90; Ta54 5.76 8.03 12.86; Ta55 4.76 10.80 12.94; O65 3.33 9.75 14.23; H66 3.30 9.78 15.19", "the saddle": "Ta49 3.80 5.39 12.90; Ta50 2.87 8.05 12.92; Ta51 1.80 10.77 12.94; Ta54 5.73 8.05 12.86; Ta55 4.76 10.76 12.94; O65 3.21 10.04 14.25; H66 3.98 9.19 14.30", "the path's end": "Ta49 3.81 5.42 12.93; Ta50 2.82 8.16 12.95; Ta51 1.70 10.89 12.98; Ta54 5.78 7.99 12.88; Ta55 4.67 10.75 12.96; O65 3.18 9.88 14.00; H66 4.24 7.13 13.95"}, "run_times": ["search for the lowest product with the learned potential PET-MAD and D3(BJ), 2 runs (66 to 67 atoms): 126 to 131 s each on 16 vCPUs (AMD EPYC).", "first guesses at the step's saddles with the learned potential PET-MAD and D3(BJ), 2 runs (66 to 67 atoms): 196 to 235 s each on 16 vCPUs (AMD EPYC).", "relaxations with a learned potential, and not DFT, 2 runs (66 atoms): 6 to 14 s each on one shared H100.", "checks of the proposed structures with the learned potential PET-MAD and D3(BJ), 3 runs (66 to 67 atoms): 17 to 29 s each on 8 vCPUs (AMD EPYC).", "r²SCAN+rVV10 relaxation in our DFT code, with the learned potential PET-MAD choosing the steps, 7 runs (64 to 66 atoms): 247 to 502 s each on 16 vCPUs (AMD EPYC, Intel Xeon).", "r²SCAN+rVV10 single point in our DFT code, with a search for lower electronic states, 10 runs (64 to 66 atoms): 1,625 to 4,401 s each on 16 vCPUs (AMD EPYC, Intel Xeon, Intel Xeon 6975P-C, Intel Xeon Platinum 8488C).", "r²SCAN+rVV10 relaxation of a molecule in our DFT code, with the learned potential PET-MAD choosing the steps (3 atoms): 12 s on 8 vCPUs (AMD EPYC).", "r²SCAN+rVV10 single point of a molecule in our DFT code, with a search for lower electronic states (3 atoms): 15 s on 8 vCPUs (AMD EPYC).", "search for the step's paths with the learned potential PET-MAD and D3(BJ) (66 atoms): 966 s on 16 vCPUs (AMD EPYC).", "searches for saddles and their ends with a learned potential, and not DFT, 3 runs (66 atoms): 3 to 86 s each on one shared H100.", "turning groups about their bonds, with no energies: 4 s on 4 vCPUs (Intel Xeon).", "r²SCAN+rVV10 search for saddles and their ends in our DFT code, with the learned potential PET-MAD choosing the steps (66 atoms): 6,022 s on 16 vCPUs (Intel Xeon).", "rev-vdW-DF2 single point in our DFT code, with a search for lower electronic states (66 atoms): 714 s on 16 vCPUs (Intel Xeon).", "RPBE single point in our DFT code, with a search for lower electronic states (66 atoms): 864 s on 16 vCPUs (Intel Xeon).", "rev-vdW-DF2 single points on 2 structures in our DFT code, with a search for lower electronic states (66 atoms): 2,378 s on 16 vCPUs (Intel Xeon Platinum 8488C).", "RPBE single points on 2 structures in our DFT code, with a search for lower electronic states (66 atoms): 1,723 s on 16 vCPUs (Intel Xeon 6975P-C).", "r²SCAN+rVV10 force constants by finite differences in our DFT code, 3 runs (66 atoms): 2,969 to 3,751 s each on 16 vCPUs (Intel Xeon, Intel Xeon 6975P-C)."]}